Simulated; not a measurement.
{"formula": "Sr3MgBr8", "space_group": "C222", "property": "effective masses", "method": {"name": "r²SCAN+rVV10 without spin–orbit coupling or phonons, as the bare bands' conductivity masses, averaged over each edge's carriers at 300 K", "program": "The DFT code and BoltzTraP2 26.3.1", "known_error": "We have no test on bands as narrow as its holes', whose masses depend strongly on the functional, and whose real carriers often hop as small polarons, while in our tests the electrons' masses of 12 semiconductors were 8% off HSE06's."}, "notes": ["A carrier's mass is the harmonic mean over directions.", "The distance to the next band is the least at one k-point, among the states within 0.1 eV of the edge.", "The remaining notes are on the crystal's structure and ground state.", "The gap of a halide in r²SCAN+rVV10 is typically 25 to 35% too narrow, by our tests."], "values": {"electron_mass_mₑ": 0.43, "electron_masses_by_direction_mₑ": {"along c": 0.38, "along b": 0.46, "along a": 0.46}, "electron_density_of_states_mass_mₑ": 0.42, "effective_density_of_conduction_states_at_300_K_per_cm3": 6.8e+18, "conduction_bottom_at": "Γ", "distance_to_the_next_conduction_band_eV": 0.56, "hole_mass_mₑ": 3.3, "hole_masses_by_direction_mₑ": {"along a": 2.0, "along c": 2.5, "along b": 46}, "hole_density_of_states_mass_mₑ": 4.7, "effective_density_of_valence_states_at_300_K_per_cm3": 2.6e+20, "valence_top_at": "Γ", "distance_to_the_next_valence_band_eV": 0.03}, "structure": {"cell": {"a": 8.418, "b": 12.415, "c": 8.513}, "sites": [["Sr", "2a", 0, 0, 0], ["Sr", "4k", 0.25, 0.25, 0.7437], ["Mg", "2d", 0, 0, 0.5], ["Br", "4g", 0, 0.2442, 0], ["Br", "4h", 0, 0.2151, 0.5], ["Br", "8l", 0.2309, 0.0051, 0.725]], "relaxed_in": "r²SCAN+rVV10", "starting_structure": "a calculated one from the Alexandria database"}, "ground_state": {"method": "r²SCAN+rVV10", "program": "dft", "energy_above_hull_meV_per_atom": 84, "magnetic_order": "none"}, "run_times": {"this_property": ["r²SCAN+rVV10 single point with band energies, 6 runs (12 atoms, 3×3×3 k-mesh): from 7 s (bands at 35 k-points) to 58 s (bands at 320 k-points) on 16 vCPUs, summing to 2.4 min.", "BoltzTraP2, band interpolation and Boltzmann transport (12 atoms, 7 bands, 358 irreducible k-points): 7 s on 4 vCPUs (Intel Xeon).", "Together these used 38 vCPU-minutes."]}}